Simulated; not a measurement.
{"formula": "Sr2TiTaO6", "space_group": "P-1", "property": "magnetic ground state among collinear orders", "method": {"name": "r²SCAN+U (U = 1.4 eV on Ti)", "program": "dft", "known_error": "On oxides and halides with a U in our tests, it told rightly whether a magnet has a net moment or is an antiferromagnet in 158 of 184, missed measured ordered moments by 0.3 μB on average, and gave an order to 10 of 11 that really have none. Its competing phases and elements may have used one too. Put on one zero, their energies agreed within 0.13 meV per atom in nine of ten, but about one magnetic run in fifty ended in another state."}, "notes": ["The moments are spins alone, and a site's is that within a sphere whose radius is about 0.4 of its atom's shortest bond.", "The values with spin–orbit coupling rest on a further run, with no atom moved and the spins started along c. All the others leave it out.", "A U can give moments to a compound with one d electron that really has none, as it does the metal SrVO₃, and VO₂, whose ions really pair.", "With a U, an order of the d orbitals can distort a crystal far more than it really does."], "caution": "Some of these results are doubtful; see the notes after them.", "structure": {"cell": {"a": 5.579, "b": 5.627, "c": 5.638, "alpha": 119.51, "beta": 90.93, "gamma": 118.82}, "sites": [["Sr", "2i", 0.252, 0.5034, 0.7491], ["Ti", "1a", 0, 0, 0], ["Ta", "1f", 0.5, 0, 0.5], ["O", "2i", 0.1977, 0.9722, 0.2742], ["O", "2i", 0.2652, 0.5108, 0.2784], ["O", "2i", 0.2997, 0.0144, 0.7887]], "relaxed_in": "r²SCAN+U (U = 1.4 eV on Ti)", "starting_structure": "a calculated one from the Alexandria database"}, "values": {"magnetic_order": "antiferromagnetic", "kind_of_order_is_decided_in_this_method": true, "net_moment_μB_per_formula_unit": 0.0, "site_moments_μB": {"Ti": [0.64, -0.64]}, "with_spin_orbit": {"sizes_of_spin_moments_μB": {"Ti": 0.64}}, "without_it_on_the_same_k_points": {"sizes_of_spin_moments_μB": {"Ti": 0.64}}, "list_of_orders": [{"order": "the ground state's order (spins opposed in half of the Ti–Ti pairs at 5.61 Å, half at 5.64 Å, all at 5.68 Å and all at 5.70 Å)", "energy_meV_per_magnetic_atom": -19.7}, {"order": "spins opposed in half of the Ti–Ti pairs at 5.61 Å, half at 5.64 Å, all at 5.68 Å and none at 5.70 Å", "energy_meV_per_magnetic_atom": -12.5}, {"order": "spins opposed in none of the Ti–Ti pairs at 5.61 Å, all at 5.64 Å, none at 5.68 Å and all at 5.70 Å", "energy_meV_per_magnetic_atom": -11.2}, {"order": "spins opposed in all of the Ti–Ti pairs at 5.61 Å, none at 5.64 Å, none at 5.68 Å and all at 5.70 Å", "energy_meV_per_magnetic_atom": -10.7}, {"order": "parallel spins", "energy_meV_per_magnetic_atom": 0}]}, "ground_state": {"method": "r²SCAN+U", "program": "dft", "energy_above_hull_meV_per_atom": 0}, "notes_on_the_results": {"notes": ["By their coarse meshes of k-points, the list's energies can be several meV off.", "The crystal's relaxation began in space group Fm-3m with 10 atoms in the primitive cell, and didn't keep that symmetry.", "Spins are parallel out to 5.58 Å, and opposed in half of the Ti–Ti pairs at 5.63 Å and in all at 5.67 Å. The spins form alternating (010) layers, 4.0 Å apart. In the usual cubic axes of the undistorted crystal, they are (100) layers.", "This is the lowest state found from seven collinear starts. The list's distances and energies, per Ti, are from rougher runs with fewer k-points, on the structure relaxed from parallel spins. With the two compared states relaxed and with the full k-points, this state lies 22 meV per Ti below parallel spins. The list leaves out further states, from +1.1 up.", "The electrons with a U may settle in several states, and this is the lowest that a search found in this cell. The orbitals with a U have less symmetry than the starting structure, and the atoms were free to follow."]}}